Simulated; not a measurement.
{"material": "amorphous Si₉₁Mg₉ oxynitride with 82% N", "family": "silicate glasses and oxynitrides", "design": {"base": "Si", "second": "Mg", "second_percent": 9, "third": null, "third_percent": 0, "fourth": null, "fourth_percent": 0, "nitrogen": 82}, "nominal_atomic_percent": {"Mg": 3.82, "N": 47.17, "O": 10.36, "Si": 38.65}, "method": "One cell of this glass, which learned potentials quenched from the melt and DFT then relaxed. One cell's values scatter about the glass's. Springs kept the hot anions from pairing. So fast a quench leaves more disorder than a real glass has, and the composition may really crystallise or unmix. VASP then calculated the cells in r²SCAN+rVV10 at one k-point, without spin. A cell counts as relaxed if no force is over 0.15 eV/Å. A learned potential proposes how the ions follow a strain or a field, and directions in which it slides are pinned. That can leave one cell's modulus a fifth too high. The moduli are Voigt's averages, an upper bound. Neighbours are counted within 1.32 times the cation's usual distance to its three nearest anions, and their means are over the cations. The mean bond length averages each kind of bond's median. The formation energy is from the elements' crystals and molecules, whose runs had their own cutoff and k-meshes, with no correction. The electrons' responses are plain r²SCAN's. The spectrum is of independent electrons on a finer mesh, with the empty bands raised by HSE06's shift. Tauc's line is fitted where α is 30,000 to 200,000 per cm, and no gap is given where it ends well below the cells' lowest transitions. The index is at 633 nm, from ε∞ in a finite field, with that spectrum's dispersion.", "check_against_measurements": {"summary": "Against measurements on dense films and bulk glasses of oxides and oxynitrides, this method's mean error, and its root-mean-square error in a change, were: density 1% low and 5% (45 cases); Young's modulus 18% low and 21% (29 cases); index 1% high and 3% (34 cases); dielectric constant κ 3% low and 37% (76 cases); Tauc gap 13% low and 23% (31 cases, and 1 with no value). Over amorphous materials of all sorts, they were 1% high and 2% for 50 bond lengths, and 1% high and 13% for 53 coordination numbers. No formation energy or thermal conductivity was compared.", "properties": {"density": {"bar": "met", "least_change_taken_as_resolved": "12%"}, "Young's modulus": {"bar": "missed, with an error in a change of 21% (23% among films), against a bar of 11% and 64% for predicting no change", "least_change_taken_as_resolved": "26%"}, "refractive index": {"bar": "missed, with an error in a change of 4.1% among films, against a bar of 3.5% and 19% for predicting no change", "least_change_taken_as_resolved": "7%"}, "dielectric constant κ": {"bar": "missed, with an error in a change of 37% (45% among films), against a bar of 15% and 90% for predicting no change", "least_change_taken_as_resolved": "45%"}, "Tauc gap": {"bar": "missed, with an error in a change of 23%, against a bar of 9% and 39% for predicting no change", "least_change_taken_as_resolved": "26%"}, "mean bond length": {"bar": "missed, with an error in a change of 2.7% among films, against a bar of 2% and 22% for predicting no change", "least_change_taken_as_resolved": "4%"}, "mean coordination number": {"bar": "missed, with an error in a change of 13% (15% among films), against a bar of 10% and 69% for predicting no change", "least_change_taken_as_resolved": "17%"}}}, "atoms_in_the_cell": {"Mg": 4, "N": 48, "O": 10, "Si": 39}, "density_g_per_cm3": 3.026, "youngs_modulus_gpa": 228.637, "mean_coordination": 4.116, "mean_bond_length_angstrom": 1.773, "formation_energy_ev_per_atom": -1.346, "bulk_modulus_gpa": 149.544, "shear_modulus_gpa": 91.809, "failures": [], "structure_from_the_learned_potential": {"cubic_cell_side_angstrom": 10.36, "positions_angstrom": {"Mg": [[0.393, 3.155, 6.512], [2.031, 2.982, 10.027], [1.887, 7.978, 7.797], [0.025, 3.271, 3.621]], "N": [[6.483, 1.775, 5.992], [3.828, 1.035, 4.831], [4.857, 6.14, 9.566], [3.378, 8.536, 4.897], [3.639, 7.039, 1.636], [4.418, 3.687, 5.512], [5.994, 9.557, 5.171], [2.647, 9.87, 3.128], [5.148, 10.034, 2.412], [7.494, 8.815, 2.903], [1.05, 0.2, 5.018], [6.881, 3.311, 1.258], [9.08, 8.21, 7.837], [0.65, 7.809, 5.737], [7.254, 10.316, 8.026], [3.258, 4.518, 3.068], [7.608, 4.73, 9.447], [9.91, 0.875, 7.468], [5.355, 6.412, 5.244], [2.567, 2.036, 1.525], [1.362, 7.875, 3.003], [5.225, 8.552, 10.151], [7.223, 1.47, 3.409], [6.921, 3.848, 4.234], [1.088, 5.546, 1.588], [8.833, 9.649, 5.365], [9.324, 2.188, 5.139], [2.488, 4.587, 8.657], [2.921, 9.675, 0.716], [3.629, 4.314, 0.673], [6.726, 5.051, 6.75], [0.762, 6.892, 9.155], [1.988, 9.919, 8.011], [4.69, 0.937, 7.365], [5.483, 1.112, 10.28], [0.316, 5.139, 6.903], [2.587, 5.852, 5.355], [8.618, 1.861, 9.941], [7.97, 7.346, 5.453], [8.257, 8.09, 10.207], [0.023, 4.185, 9.558], [5.216, 3.511, 8.686], [6.617, 6.432, 1.37], [10.209, 2.951, 1.632], [6.399, 7.721, 7.79], [3.743, 7.465, 7.399], [8.057, 2.914, 7.794], [1.7, 3.087, 4.721]], "O": [[9.307, 7.235, 2.228], [3.226, 1.724, 9.092], [0.746, 1.468, 9.741], [0.432, 0.375, 1.682], [0.003, 9.467, 9.716], [2.215, 1.893, 6.774], [0.131, 5.61, 4.121], [7.527, 0.389, 1.188], [4.903, 2.544, 2.734], [8.849, 5.106, 1.301]], "Si": [[2.948, 4.294, 4.715], [0.974, 5.326, 8.496], [2.116, 0.488, 1.773], [0.314, 6.584, 2.755], [3.618, 3.185, 2.015], [7.649, 2.311, 4.853], [4.887, 7.556, 8.587], [7.483, 8.794, 4.62], [8.39, 1.265, 8.187], [7.029, 1.747, 0.457], [7.907, 7.699, 1.563], [0.888, 6.062, 5.602], [10.289, 4.47, 0.924], [3.809, 7.08, 5.732], [9.851, 0.606, 5.647], [6.446, 2.916, 2.863], [0.607, 0.178, 8.682], [3.982, 4.703, 9.36], [4.254, 9.851, 4.051], [10.128, 1.547, 0.75], [7.595, 8.611, 8.616], [6.209, 0.161, 6.615], [2.683, 8.442, 2.013], [5.111, 7.015, 0.661], [4.803, 2.058, 5.793], [4.667, 9.963, 0.691], [1.697, 8.923, 4.438], [2.846, 5.491, 1.742], [6.744, 4.088, 8.102], [6.83, 10.357, 2.613], [8.845, 3.575, 9.191], [9.348, 8.17, 6.17], [7.332, 4.949, 0.76], [6.673, 6.74, 6.388], [2.186, 1.5, 5.117], [5.814, 4.714, 5.312], [9.844, 7.938, 9.359], [4.84, 1.884, 8.93], [2.969, 0.807, 7.73]]}}, "structure_relaxed_by_dft": {"cubic_cell_side_angstrom": 10.358, "positions_angstrom": {"Mg": [[0.413, 3.171, 6.5], [2.023, 2.987, 10.02], [1.883, 7.976, 7.79], [0.025, 3.26, 3.618]], "N": [[6.486, 1.77, 5.997], [3.828, 1.038, 4.831], [4.848, 6.136, 9.562], [3.382, 8.527, 4.884], [3.632, 7.042, 1.634], [4.419, 3.686, 5.515], [5.997, 9.551, 5.17], [2.639, 9.873, 3.12], [5.147, 10.029, 2.408], [7.485, 8.811, 2.905], [1.05, 0.205, 5.011], [6.889, 3.312, 1.251], [9.081, 8.191, 7.838], [0.666, 7.819, 5.744], [7.252, 10.301, 8.027], [3.275, 4.523, 3.071], [7.606, 4.733, 9.443], [9.906, 0.868, 7.464], [5.356, 6.411, 5.246], [2.543, 2.049, 1.535], [1.36, 7.875, 3.001], [5.219, 8.54, 10.145], [7.213, 1.468, 3.413], [6.913, 3.845, 4.231], [1.087, 5.545, 1.596], [8.839, 9.641, 5.363], [9.322, 2.188, 5.145], [2.484, 4.577, 8.636], [2.925, 9.68, 0.714], [3.623, 4.318, 0.671], [6.724, 5.041, 6.745], [0.779, 6.895, 9.171], [1.99, 9.917, 8.012], [4.688, 0.933, 7.364], [5.487, 1.104, 10.27], [0.303, 5.157, 6.908], [2.588, 5.852, 5.361], [8.624, 1.85, 9.941], [7.981, 7.338, 5.453], [8.262, 8.076, 10.21], [0.03, 4.177, 9.561], [5.211, 3.508, 8.679], [6.611, 6.432, 1.373], [10.177, 2.952, 1.638], [6.403, 7.704, 7.784], [3.743, 7.474, 7.394], [8.041, 2.899, 7.803], [1.699, 3.095, 4.722]], "O": [[9.298, 7.234, 2.259], [3.222, 1.731, 9.097], [0.745, 1.473, 9.741], [0.422, 0.373, 1.681], [0.003, 9.469, 9.716], [2.225, 1.899, 6.767], [0.13, 5.615, 4.131], [7.532, 0.395, 1.195], [4.904, 2.54, 2.705], [8.851, 5.13, 1.282]], "Si": [[2.951, 4.297, 4.717], [0.97, 5.328, 8.503], [2.108, 0.489, 1.764], [0.314, 6.585, 2.762], [3.612, 3.19, 2.01], [7.648, 2.314, 4.851], [4.891, 7.548, 8.581], [7.485, 8.785, 4.625], [8.387, 1.253, 8.186], [7.032, 1.746, 0.452], [7.907, 7.696, 1.57], [0.89, 6.071, 5.608], [10.284, 4.468, 0.933], [3.814, 7.083, 5.729], [9.848, 0.604, 5.645], [6.446, 2.916, 2.855], [0.607, 0.181, 8.681], [3.974, 4.702, 9.348], [4.247, 9.851, 4.043], [10.114, 1.547, 0.753], [7.594, 8.596, 8.616], [6.213, 0.155, 6.616], [2.674, 8.444, 2.004], [5.105, 7.007, 0.662], [4.807, 2.055, 5.791], [4.666, 9.953, 0.688], [1.698, 8.924, 4.438], [2.844, 5.495, 1.747], [6.742, 4.088, 8.102], [6.827, 10.354, 2.617], [8.842, 3.571, 9.196], [9.353, 8.164, 6.173], [7.33, 4.953, 0.757], [6.686, 6.728, 6.385], [2.188, 1.504, 5.103], [5.809, 4.713, 5.308], [9.848, 7.936, 9.361], [4.839, 1.883, 8.928], [2.965, 0.81, 7.732]]}}, "run_times": ["melt and quench on the learned potential PET-MAD-S 1.6 (with VASP's single points, to correct its pressure), 5 runs (99 to 101 atoms): 6,084 to 7,688 s each on 4 vCPUs (AMD EPYC).", "r²SCAN+rVV10 relaxation in VASP, 6 runs (97 to 101 atoms): 164 to 398 s each on 16 vCPUs (AMD EPYC, Intel Xeon).", "r²SCAN response to a field in VASP, 4 runs (97 to 101 atoms): 509 to 838 s each on 16 vCPUs (AMD EPYC, Intel Xeon).", "r²SCAN+rVV10 force constants in VASP, 4 runs (97 to 101 atoms): 297 to 389 s each on 16 vCPUs (AMD EPYC, Intel Xeon).", "r²SCAN+rVV10 elastic constants in VASP, 6 runs (97 to 101 atoms): 520 to 752 s each on 16 vCPUs (AMD EPYC, Intel Xeon).", "HSE06 levels in VASP, 4 runs (97 to 101 atoms): 86 to 117 s each on 16 vCPUs (AMD EPYC, Intel Xeon).", "r²SCAN optical spectrum in VASP, 4 runs (97 to 101 atoms): 307 to 663 s each on 16 vCPUs (AMD EPYC, Intel Xeon).", "melt and quench on the learned potential PET-MAD-S 1.6 (97 atoms): 3,723 s on 4 vCPUs (AMD EPYC)."]}